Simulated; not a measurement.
{"formula": "La3AsS5Br2", "space_group": "Cc", "property": "electric field gradients and quadrupole couplings", "method": {"name": "r²SCAN+rVV10", "program": "dft", "known_error": "In our tests on 74 crystals, 83 quadrupole couplings of various elements lay typically 10% from the measured ones, and within 25% four times in five, though small ones can be far off."}, "notes": ["The gradients are for atoms at rest. Vzz is the tensor's principal value of largest size. A coupling is the size of eQVzz/h, for the isotope's tabulated quadrupole moment Q (Stone, IAEA, INDC(NDS)-0833, 2021). A site's number counts its element's sites in the structure's order.", "The remaining notes are on the crystal's structure and ground state.", "The gap in r²SCAN+rVV10 is typically 20 to 30% too narrow, by our tests."], "caution": "Some of these results are doubtful; see the notes after them.", "structure": {"cell": {"a": 22.3, "b": 7.15, "c": 7.158, "beta": 98.52}, "sites": [["La", "4a", 0, 0.197, 0], ["La", "4a", 0.1505, 0.1997, 0.4971], ["La", "4a", 0.3488, 0.2942, 0.8542], ["As", "4a", 0.3025, 0.1916, 0.3029], ["S", "4a", 0.0777, 0.0494, 0.7505], ["S", "4a", 0.2366, 0.048, 0.8304], ["S", "4a", 0.2679, 0.4132, 0.4867], ["S", "4a", 0.3783, 0.0795, 0.5193], ["S", "4a", 0.4199, 0.4452, 0.1824], ["Br", "4a", 0.0055, 0.3787, 0.3863], ["Br", "4a", 0.1369, 0.3862, 0.1095]], "relaxed_in": "r²SCAN+rVV10", "starting_structure": "a guess, made by putting other elements into another crystal's structure, and relaxing or resizing it with learned potentials"}, "values": {"sites": {"La1": {"Vzz_1e21_V_per_m2": 6.4, "asymmetry": 0.47, "isotope": "139La", "quadrupole_coupling_size_MHz": 31.9, "highest_NQR_line_MHz": 6.68}, "La2": {"Vzz_1e21_V_per_m2": -6.85, "asymmetry": 0.93, "isotope": "139La", "quadrupole_coupling_size_MHz": 34.1, "highest_NQR_line_MHz": 6.64}, "La3": {"Vzz_1e21_V_per_m2": 7.44, "asymmetry": 0.37, "isotope": "139La", "quadrupole_coupling_size_MHz": 37.0, "highest_NQR_line_MHz": 7.82}, "As": {"Vzz_1e21_V_per_m2": -16.9, "asymmetry": 0.11, "isotope": "75As", "quadrupole_coupling_size_MHz": 127, "highest_NQR_line_MHz": 63.6}, "S1": {"Vzz_1e21_V_per_m2": -0.48, "asymmetry": 0.41, "isotope": "33S", "quadrupole_coupling_size_MHz": 0.798, "highest_NQR_line_MHz": 0.41}, "S2": {"Vzz_1e21_V_per_m2": 15.6, "asymmetry": 0.3, "isotope": "33S", "quadrupole_coupling_size_MHz": 26.1, "highest_NQR_line_MHz": 13.3}, "S3": {"Vzz_1e21_V_per_m2": 15.5, "asymmetry": 0.23, "isotope": "33S", "quadrupole_coupling_size_MHz": 26.0, "highest_NQR_line_MHz": 13.1}, "S4": {"Vzz_1e21_V_per_m2": 15.8, "asymmetry": 0.11, "isotope": "33S", "quadrupole_coupling_size_MHz": 26.5, "highest_NQR_line_MHz": 13.3}, "S5": {"Vzz_1e21_V_per_m2": 1.73, "asymmetry": 0.61, "isotope": "33S", "quadrupole_coupling_size_MHz": 2.9, "highest_NQR_line_MHz": 1.54}, "Br1": {"Vzz_1e21_V_per_m2": 6.54, "asymmetry": 0.92, "Vzz_axis": "at 33° to its shortest bond (to La)", "isotope": "79Br", "quadrupole_coupling_size_MHz": 48.8, "highest_NQR_line_MHz": 27.6}, "Br2": {"Vzz_1e21_V_per_m2": 8.61, "asymmetry": 0.64, "Vzz_axis": "at 35° to its shortest bond (to La)", "isotope": "79Br", "quadrupole_coupling_size_MHz": 64.3, "highest_NQR_line_MHz": 34.2}}}, "ground_state": {"method": "r²SCAN+rVV10", "program": "dft", "energy_above_hull_meV_per_atom": 0, "magnetic_order": "none"}, "notes_on_the_results": {"notes": ["By Löwdin's projections, Br1's p orbital along the axis of Vzz holds 1.75 electrons, and the two across it 1.83 each on average; Br2's p orbital along the axis of Vzz holds 1.73 electrons, and the two across it 1.84 each on average. These counts move charge from anions to cations, so they compare only between sites with like neighbours, and to about 0.03 electron. In our tests an imbalance of under 0.2 electron followed the gradient poorly.", "Where the asymmetry is near 1, Vzz's sign and axis say little."]}, "run_times": {"this_property": ["r²SCAN+rVV10 single point with electric field gradients (22 atoms, 100 k-points): 35 s on 16 vCPUs (Intel Xeon).", "r²SCAN+rVV10 single point (22 atoms, 100 k-points): 33 s on 16 vCPUs (AMD EPYC).", "Together these used 18 vCPU-minutes."]}}